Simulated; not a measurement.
{"formula": "LiAc3Ru2O9", "space_group": "P-3m1", "property": "magnetic ground state among collinear orders", "method": {"name": "r²SCAN", "program": "dft", "known_error": "On oxides and halides that come out as metals without a U in our tests, it told rightly whether a magnet has a net moment or is an antiferromagnet in 25 of 44, and gave moments to 32 of 38 that have no magnetic order."}, "notes": ["The moments are spins alone, and a site's is that within a sphere whose radius is about 0.4 of its atom's shortest bond. That holds only a third to three quarters of a 4d or 5d ion's spin.", "A label such as O1 counts that element's sites, in the structure's order.", "The values with spin–orbit coupling rest on a further run, with no atom moved and the spins started along c. All the others leave it out.", "Without a U, r²SCAN can turn an insulating oxide or halide with moments into a metal.", "The magnetic orders were compared without spin–orbit coupling, which is strong on Ru, and can change which is lowest.", "r²SCAN can give a metal moments that are too large, or that the real one lacks, and can choose the wrong order."], "caution": "Some of these results are doubtful; see the notes after them.", "values": {"magnetic_order": "ferromagnetic", "kind_of_order_is_decided_in_this_method": false, "net_moment_μB_per_formula_unit": 4.0, "magnetisation_T": 0.25, "site_moments_μB": {"Ru": 1.1, "O1": 0.15, "O2": 0.08}, "spin_polarisation_at_fermi_level_percent": -100, "whole_band_gap_of_the_insulating_spin_eV": 2.24, "with_spin_orbit": {"sizes_of_spin_moments_μB": {"Ru": 1.1}, "net_spin_moment_μB_per_formula_unit": 3.99}, "without_it_on_the_same_k_points": {"sizes_of_spin_moments_μB": {"Ru": 1.1}, "net_spin_moment_μB_per_formula_unit": 4.0}, "list_of_orders": [{"order": "parallel spins", "energy_meV_per_magnetic_atom": 0}, {"order": "spins opposed in none of the Ru–Ru pairs at 3.98 Å and 1/3 at 5.62 Å", "energy_meV_per_magnetic_atom": 2.4}, {"order": "spins opposed in 1/6 of the Ru–Ru pairs at 3.98 Å and 1/3 at 5.62 Å", "energy_meV_per_magnetic_atom": 34}, {"order": "spins opposed in 1/3 of the Ru–Ru pairs at 3.98 Å and 5/9 at 5.62 Å", "energy_meV_per_magnetic_atom": 89}, {"order": "spins opposed in all of the Ru–Ru pairs at 3.98 Å and none at 5.62 Å", "energy_meV_per_magnetic_atom": 217}]}, "structure": {"cell": {"a": 5.621, "c": 6.907}, "sites": [["Li", "1a", 0, 0, 0], ["Ac", "1b", 0, 0, 0.5], ["Ac", "2d", "1/3", "2/3", 0.1495], ["Ru", "2d", "1/3", "2/3", 0.6669], ["O", "3f", 0.5, 0, 0.5], ["O", "6i", 0.1705, 0.8295, 0.8299]], "relaxed_in": "r²SCAN", "starting_structure": "a calculated one from the Alexandria database"}, "ground_state": {"method": "r²SCAN", "program": "dft", "energy_above_hull_meV_per_atom": 16}, "notes_on_the_results": {"notes": ["By their coarse meshes of k-points, the list's energies can be several meV off.", "The polarisation is averaged over about 0.1 eV, and is negative since it favours the minority spin.", "The magnetic order is undecided, since the lowest states are too close to rank with confidence. One of them has opposed spins and no net moment, and the values are for another. The pairs that O bridges at over 140° are Ru–O–Ru at 3.98 Å (180°).", "This is the lowest state found from ten collinear starts. The list's distances and energies, per Ru, are from rougher runs with fewer k-points, on the structure relaxed from parallel spins. With the full k-points, and relaxed only where that promised a gain, the best other state lies 0.9 meV per Ru higher. The list leaves out further states, from +97 up.", "The Ru ions lie on a symmetry axis and, by a rough count from the net moment, may have their d level partly filled, and no run started from a Jahn–Teller distortion that alternates from ion to ion. So r²SCAN could have missed a gap that needs such a distortion, or an order of the orbitals or charges.", "It is a half-metal, with its gap in the majority spin."]}}